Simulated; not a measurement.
{"formula": "Hf2Ta2C3", "space_group": "C2/m", "property": "relaxed structure and formation energy", "method": {"name": "r²SCAN", "program": "dft", "known_error": "On alloys and other crystals with few anions or none in our tests, it missed measured formation enthalpies by 0.05 eV per atom and volumes by 1.5% on average. Its competing phases and elements may have used any of our builds. Put on one zero, their energies agreed within 0.13 meV per atom in nine of ten, but about one magnetic run in fifty ended in another state."}, "notes": ["A learned potential took the relaxation's first steps, and DFT finished it. No distortion of lower symmetry was looked for, except any that an order of spins or orbitals brings, so the crystal may be unstable against one.", "The values with spin–orbit coupling rest on a further run, with no atom moved. All the others leave it out.", "The hull is built from a list of measured and predicted phases of these elements, in the same method. Most of those were relaxed by a learned potential and then loosely by DFT, which in a few left the potential's cell as it was.", "In our tests the cohesive energies of 22 transition metals missed by 0.4 eV per atom on average, and a compound carries its elements' errors in proportion.", "The states at the Fermi level are averaged over about 0.1 eV.", "A label such as C1 counts that element's sites, in the structure's order.", "The formation energy is relative to hcp Hf, bcc Ta and graphite.", "Our list of phases has no other structure of this formula, so none was compared."], "values": {"formation_energy_eV_per_atom": -0.881, "energy_above_hull_meV_per_atom": 39, "cohesive_energy_eV_per_atom": 8.24, "band_gap_eV": 0.0, "states_at_fermi_level_per_eV_per_atom": 0.28, "unenhanced_sommerfeld_coefficient_mJ_per_K2_per_mol_of_atoms": 0.67, "density_g_per_cm3": 13.48, "volume_Å3_per_atom": 13.28, "magnetic_order": "none", "formation_energy_with_spin_orbit_eV_per_atom": -0.884, "band_gap_with_spin_orbit_eV": 0.0, "states_at_fermi_level_with_spin_orbit_per_eV_per_atom": 0.3, "dimensions_of_bonding": 3, "is_polar": false, "nearest_neighbours_Å": {"Ta–C": 2.16, "Hf–C": 2.26}, "neighbours": {"Hf": "5 C (1 at 2.26, 2 at 2.31 and 2 at 2.32 Å), 7 Ta at 3.12 to 3.25 Å and 5 Hf (2 at 3.23, 2 at 3.28 and 1 at 3.31 Å)", "Ta": "4 C (1 at 2.16, 2 at 2.17 and 1 at 2.20 Å), 5 Ta (2 at 3.02, 2 at 3.23 and 1 at 3.69 Å) and 7 Hf at 3.12 to 3.25 Å", "C1": "2 Ta at 2.16 Å and 4 Hf at 2.31 Å", "C2": "3 Ta (2 at 2.17 and 1 at 2.20 Å) and 3 Hf (1 at 2.26 and 2 at 2.32 Å)"}, "lowest_mixture_of_other_formulas": [{"formula": "HfC", "space_group": "Fm-3m", "share_of_atoms": 0.571, "formation_energy_eV_per_atom": -1.086, "structure_is_from": "the Materials Project"}, {"formula": "Ta2C", "space_group": "P-3m1", "share_of_atoms": 0.429, "formation_energy_eV_per_atom": -0.698, "structure_is_from": "the Materials Project"}], "energy_above_that_mixture_meV_per_atom": 39}, "structure": {"cell": {"a": 10.821, "b": 3.225, "c": 5.486, "beta": 103.78}, "sites": [["Hf", "4i", 0.3798, 0, 0.1377], ["Ta", "4i", 0.138, 0, 0.3568], ["C", "2a", 0, 0, 0], ["C", "4i", 0.2505, 0, 0.7484]], "relaxed_in": "r²SCAN", "before_relaxation": {"source": "a calculated one from the Alexandria database", "space_group": "C2/m", "cell": {"a": 10.833, "b": 3.238, "c": 5.505, "beta": 103.39}, "sites": [["Hf", "4i", 0.3792, 0, 0.1356], ["Ta", "4i", 0.1376, 0, 0.3573], ["C", "2a", 0, 0, 0], ["C", "4i", 0.2505, 0, 0.7478]]}}, "notes_on_the_results": {"notes": ["Through its 5 C, Hf shares edges with 5 Hf and 3 Ta, and corners with 2 Hf (Hf–C–Hf 180°) and 7 Ta. Through its 4 C, Ta shares edges with 3 Hf and 2 Ta, and corners with 7 Hf and 3 Ta (Ta–C–Ta 96 to 180°).", "The relaxed crystal is itself among the listed phases, one from Alexandria.", "No lower state came from starting with parallel spins.", "Its electrons could fill whole bands, but these overlap the next by at least 1.35 eV."]}, "run_times": {"relaxation_and_ground_state": ["r²SCAN single point, 5 runs (7 atoms): from 7 s (108 k-points, spin-polarised) to 29 s (972 k-points) on 4 vCPUs, summing to 76 s.", "r²SCAN relaxation (7 atoms, 432 k-points, 6 steps): 24 s on 4 vCPUs (Intel Xeon 6975P-C).", "r²SCAN single point with band energies (7 atoms, 432 k-points, bands at 614 k-points): 69 s on 4 vCPUs (Intel Xeon Platinum 8259CL).", "r²SCAN single point with density of states (7 atoms, 225 k-points, 1,800-point k-mesh for the density of states): 15 s on 4 vCPUs (Intel Xeon 6975P-C).", "r²SCAN+SOC single point with density of states (7 atoms, 225 k-points, 1,800-point k-mesh for the density of states): 18 s on 16 vCPUs (AMD EPYC).", "Together these used 17 vCPU-minutes."]}}